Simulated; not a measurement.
{"formula": "LaCrAs2", "space_group": "R-3m", "property": "relaxed structure and formation energy", "method": {"name": "r²SCAN", "program": "dft", "known_error": "On magnetic metals in our tests, it missed measured formation enthalpies by 0.08 eV per atom and volumes by 2% on average. Its competing phases and elements may have used any of our builds. Put on one zero, their energies agreed within 0.13 meV per atom in nine of ten, but about one magnetic run in fifty ended in another state."}, "notes": ["A learned potential took the relaxation's first steps, and DFT finished it. No distortion of lower symmetry was looked for, except any that an order of spins or orbitals brings, so the crystal may be unstable against one.", "The hull is built from a list of measured and predicted phases of these elements, in the same method. Most of those were relaxed by a learned potential and then loosely by DFT, which in a few left the potential's cell as it was.", "In our tests the cohesive energies of 22 transition metals missed by 0.4 eV per atom on average, and a compound carries its elements' errors in proportion.", "The states at the Fermi level are averaged over about 0.1 eV.", "Our list of phases has no other structure of this formula, so none was compared.", "r²SCAN puts the magnetic metals Cr, Fe and Co too low in energy beside many of their compounds, so one that has been made can seem unstable, most of all where that element is among its competing phases. In our tests, the formation energies of CoSb, Co₂P, Zr₂Co, HfCo₂, FeGe, FeSi and Cr₃Si lay about 0.1 to 0.2 eV per atom above measured ones, but those of Pt's alloys with Cr or Fe (CrPt₃, FePt, FePt₃ and Fe₃Pt) lay about as far below.", "r²SCAN can give a metal moments that are too large, or that the real one lacks, and can choose the wrong order."], "values": {"formation_energy_eV_per_atom": -1.031, "energy_above_hull_meV_per_atom": 89, "cohesive_energy_eV_per_atom": 4.32, "band_gap_eV": 0.0, "states_at_fermi_level_per_eV_per_atom": 0.05, "unenhanced_sommerfeld_coefficient_mJ_per_K2_per_mol_of_atoms": 0.12, "density_g_per_cm3": 6.36, "volume_Å3_per_atom": 22.23, "magnetic_order": "antiferromagnetic", "kind_of_order_is_decided_in_this_method": true, "net_moment_μB_per_formula_unit": 0.0, "dimensions_of_bonding": 3, "is_polar": false, "nearest_neighbours_Å": {"Cr–As": 2.65, "La–As": 3.01}, "neighbours": {"La": "6 As at 3.01 Å [LaAs₆ octahedron, angles 85 to 95°]", "Cr": "6 As at 2.65 Å [CrAs₆ octahedron, angles 79 to 101°]", "As": "3 Cr at 2.65 Å and 3 La at 3.01 Å"}, "shortest_distances_of_other_pairs_Å": {"La–Cr": 3.89}, "lowest_mixture_of_other_formulas": [{"formula": "CrAs", "space_group": "P6_3/mmc", "share_of_atoms": 0.5, "formation_energy_eV_per_atom": -0.404, "structure_is_from": "the Materials Project"}, {"formula": "LaAs", "space_group": "Fm-3m", "share_of_atoms": 0.5, "formation_energy_eV_per_atom": -1.838, "structure_is_from": "the Materials Project"}], "energy_above_that_mixture_meV_per_atom": 89}, "structure": {"cell": {"a": 4.074, "c": 18.558}, "sites": [["La", "3a", 0, 0, 0], ["Cr", "3b", 0, 0, 0.5], ["As", "6c", 0, 0, 0.232]], "relaxed_in": "r²SCAN", "before_relaxation": {"source": "a calculated one from the Alexandria database", "space_group": "R-3m", "cell": {"a": 4.08, "c": 18.273}, "sites": [["La", "3a", 0, 0, 0], ["Cr", "3b", 0, 0, 0.5], ["As", "6c", 0, 0, 0.2304]]}}, "notes_on_the_results": {"notes": ["Through its 6 As, La shares edges with 6 La and 6 Cr, and corners with 6 Cr. Through its 6 As, Cr shares edges with 6 La and 6 Cr, and corners with 6 La.", "The formation energy is relative to double hcp La, antiferromagnetic bcc Cr and black As (not its usual form).", "It has no gap, as the valence and conduction bands overlap, by at least 0.38 eV."]}, "run_times": {"relaxation_and_ground_state": ["The learned potential PET-OMat, first guess at the structure, which DFT may not use (4 atoms): 9 s on 4 vCPUs (AMD EPYC).", "r²SCAN single point, 5 runs (spin-polarised): from 9 s (4 atoms, 108 k-points) to 19 s (8 atoms, 392 k-points, light settings) on 4 vCPUs (Intel Xeon), summing to 68 s.", "r²SCAN single point, 6 runs (spin-polarised): from 10 s (8 atoms, 250 k-points, light settings) to 38 s (16 atoms, 216 k-points, light settings) on 16 vCPUs, summing to 2.1 min.", "r²SCAN relaxation (4 atoms, 500 k-points, spin-polarised, 5 steps): 23 s on 4 vCPUs (Intel Xeon).", "r²SCAN relaxation, 2 runs (4 atoms, spin-polarised, 4 steps): 22 s (2,704 k-points) and 32 s (2,560 k-points) on 16 vCPUs (Intel Xeon).", "r²SCAN single point with band energies, 3 runs (8 atoms, 1,352 k-points, spin-polarised): from 43 s (bands at 140 k-points) to 80 s (bands at 495 k-points) on 16 vCPUs (Intel Xeon), summing to 2.8 min.", "Together these used 99 vCPU-minutes."]}}